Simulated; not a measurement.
{"formula": "Ti2TcGa", "space_group": "P4/mmm", "property": "relaxed structure and formation energy", "method": {"name": "r²SCAN", "program": "dft", "known_error": "On alloys and other crystals with few anions or none in our tests, it missed measured formation enthalpies by 0.05 eV per atom and volumes by 1.5% on average. Its competing phases and elements may have used any of our builds. Put on one zero, their energies agreed within 0.13 meV per atom in nine of ten, but about one magnetic run in fifty ended in another state."}, "notes": ["A learned potential took the relaxation's first steps, and DFT finished it. No distortion of lower symmetry was looked for, except any that an order of spins or orbitals brings, so the crystal may be unstable against one.", "The hull is built from a list of measured and predicted phases of these elements, in the same method. Most of those were relaxed by a learned potential and then loosely by DFT, which in a few left the potential's cell as it was.", "In our tests the cohesive energies of 22 transition metals missed by 0.4 eV per atom on average, and a compound carries its elements' errors in proportion.", "The density takes Tc's mass number as 98.", "The states at the Fermi level are averaged over about 0.1 eV.", "The formation energy is relative to ω-Ti (lower in r²SCAN than its usual form), hcp Tc and α-Ga.", "Technetium has no stable isotope, so this crystal is radioactive."], "structure": {"cell": {"a": 3.179, "c": 6.004}, "sites": [["Ti", "2g", 0, 0, 0.2394], ["Tc", "1c", 0.5, 0.5, 0], ["Ga", "1d", 0.5, 0.5, 0.5]], "relaxed_in": "r²SCAN", "before_relaxation": {"source": "a calculated one from the Open Quantum Materials Database", "space_group": "P4/mmm", "cell": {"a": 3.185, "c": 6.032}, "sites": [["Ti", "2g", 0, 0, 0.2385], ["Tc", "1c", 0.5, 0.5, 0], ["Ga", "1d", 0.5, 0.5, 0.5]]}}, "values": {"formation_energy_eV_per_atom": -0.622, "energy_above_hull_meV_per_atom": 9, "cohesive_energy_eV_per_atom": 5.24, "band_gap_eV": 0.0, "states_at_fermi_level_per_eV_per_atom": 0.33, "unenhanced_sommerfeld_coefficient_mJ_per_K2_per_mol_of_atoms": 0.77, "density_g_per_cm3": 7.21, "volume_Å3_per_atom": 15.17, "magnetic_order": "none", "dimensions_of_bonding": 3, "is_polar": false, "nearest_neighbours_Å": {"Ti–Tc": 2.67, "Ti–Ga": 2.74}, "neighbours": {"Ti": "4 Tc at 2.67 Å, 4 Ga at 2.74 Å and 6 Ti (1 at 2.88, 1 at 3.13 and 4 at 3.18 Å)", "Tc": "8 Ti at 2.67 Å, 2 Ga at 3.00 Å and 4 Tc at 3.18 Å", "Ga": "8 Ti at 2.74 Å, 2 Tc at 3.00 Å and 4 Ga at 3.18 Å"}, "lowest_mixture_of_other_formulas": [{"formula": "Ti3Tc2Ga", "space_group": "P4/mmm", "share_of_atoms": 0.75, "formation_energy_eV_per_atom": -0.62, "structure_is_from": "OQMD"}, {"formula": "TiGa", "space_group": "P4/mmm", "share_of_atoms": 0.25, "formation_energy_eV_per_atom": -0.527, "structure_is_from": "the Materials Project"}], "energy_above_that_mixture_meV_per_atom": -25}, "notes_on_the_results": {"notes": ["The crystal lies 9 meV per atom above another structure of this formula, one from our own calculations in space group Cmcm. That structure has a formation energy of −0.631 eV per atom and 15.1 Å³ per atom, and is listed with 16 atoms in its primitive cell. On its own mesh of k-points, that structure's gap is zero in r²SCAN.", "The relaxed crystal is itself among the listed phases, one from OQMD.", "No lower state came from starting with parallel spins."]}, "run_times": {"relaxation_and_ground_state": ["The learned potential PET-MAD, first guess at the structure, which DFT may not use (4 atoms): 12 s on 4 vCPUs (Intel Xeon).", "r²SCAN single point, 4 runs (4 atoms): from 5 s (512 k-points, light settings) to 8 s (512 k-points, spin-polarised, light settings) on 4 vCPUs (Intel Xeon), summing to 27 s.", "r²SCAN relaxation (4 atoms, 576 k-points, 5 steps): 8 s on 4 vCPUs (Intel Xeon).", "r²SCAN relaxation (4 atoms, 3,388 k-points, 5 steps): 17 s on 16 vCPUs (Intel Xeon).", "r²SCAN single point with band energies (4 atoms, 720 k-points, bands at 325 k-points): 12 s on 4 vCPUs (Intel Xeon).", "Together these used 8.5 vCPU-minutes."]}}